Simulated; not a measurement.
{"formula": "LaZn2Al3", "space_group": "C2/m", "property": "optical response and colour of a metal", "method": {"name": "r²SCAN", "program": "dft", "known_error": "In our tests on 21 metals, its reflectance near 633 nm missed the measured one by 4 percentage points in the median, but by 19 to 28 in copper, TiN and AuAl₂, and in an earlier test by 38 in VN."}, "notes": ["The spectrum is that of independent particles, without local fields or spin–orbit coupling. The free electrons' damping isn't calculated, but taken as 0.1 eV. The transitions between bands are smeared by 0.1 eV, and their lifetimes, which would smooth peaks and dips, are left out.", "A reflectance is a flat surface's at normal incidence, and the colour is that of its mirror reflection in daylight. They and ε are means over polarisations. The film is free-standing and has that mean ε, and the sunlight is AM1.5G. The sphere is far smaller than the wavelength, and a value for a range is a mean over photon energy.", "r²SCAN misplaces the f levels of La, so the transitions from or to them are unreliable.", "The lowest plasmon is taken as the first energy at which ε₁ rises through zero with an ε₂ under 2, or under 5 if that zero is sharp. The strongest peak of energy loss can lie far higher. Over 8 eV ε₁ often grazes zero, so the plasmon can be many eV wide, and another zero could have counted. Its energy hasn't been tested against measurement."], "structure": {"cell": {"a": 15.726, "b": 4.217, "c": 7.768, "beta": 115.15}, "sites": [["La", "4i", 0.1516, 0, 0.0784], ["Zn", "4i", 0.1932, 0, 0.6869], ["Zn", "4i", 0.4825, 0, 0.8342], ["Al", "4i", 0.0367, 0, 0.3685], ["Al", "4i", 0.318, 0, 0.5533], ["Al", "4i", 0.4025, 0, 0.3123]], "relaxed_in": "r²SCAN", "starting_structure": "a calculated one from the Alexandria database"}, "values": {"unscreened_plasma_energy_of_free_electrons_eV": 3.58, "least_unscreened_plasma_energy_over_polarisations_eV": 2.47, "polarisation_of_plasmon_and_onset": "in the direction in which the crystal conducts best", "lowest_plasmon_eV": 13.37, "interband_onset_eV": null, "reflectance_percent": {"450 nm": 65, "550 nm": 64, "633 nm": 65, "650 nm": 65}, "permittivity_at_633_nm": {"ε1": -7.0, "ε2": 31}, "interband_ε2": {"0.5 eV": 98, "0.75 eV": 61, "1 eV": 50, "1.25 eV": 45, "1.5 eV": 39, "2 eV": 30, "3 eV": 18, "5 eV": 5.6}, "plasmonic_quality_−ε1/ε2_at_633_nm": 0.23, "colour_CIELAB": {"L*": 84, "a*": 0, "b*": 0, "C*": 1}, "sunlight_absorbed_by_an_opaque_piece_percent": 34, "daylight_through_a_10_nm_film_percent": 15, "width_of_hyperbolic_range_eV": 0.0, "absorption_of_a_small_sphere_in_water_um2_per_um3": {"400 to 700 nm": 10, "700 to 1350 nm": 3.3}, "mean_interband_ε2_from_800_to_2500_nm": 55}, "ground_state": {"method": "r²SCAN", "program": "dft", "energy_above_hull_meV_per_atom": 81, "magnetic_order": "none"}, "notes_on_the_results": {"notes": ["The free electrons' plasma energy is 3.58 eV (4.3 along b, 3.7 at 5° from a and 2.5 nearly perpendicular to the ab plane). The plasmon is given for light polarised in the direction in which the crystal conducts best. With the transitions between bands, the lowest plasmon lies at 13.37 eV, where that polarisation's ε₁ rises through zero and ε₂, with the free electrons' part, is 0.30.", "For light polarised in the direction in which the crystal conducts best, the ε₂ of the transitions between bands is already over 1 at 0.3 eV, the lowest energy that is looked at, so no onset is given. A clear window, in which it stays under 1 just above the plasmon, is looked for only where the plasmon lies under 5 eV.", "At 633 nm, depending on the polarisation, the reflectance runs from 61 to 69%, a contrast of 8 points.", "The absorption of a small sphere of it in water has no strong, clear peak between 0.5 and 5 eV, but rises to 68 μm² per μm³ by 5 eV. The sphere's plasmon needs ε₁ near −3.5 and a small ε₂.", "From 0.3 eV, the lowest energy that is looked at, to 1.90 eV, ε₁ is negative for one polarisation and positive for another. But to count as hyperbolic it has to be larger in size than ε₂ in both, and no such range is 0.05 eV wide. Within that stretch it comes nearest at 1.39 eV, where ε is −14 + 44i along b and 12 + 37i at 12° from c."]}, "run_times": {"this_property": ["r²SCAN single point with independent-particle optics (12 atoms, 288 k-points, 137 bands, k·p interpolation between the k-points): 58 s on 16 vCPUs (Intel Xeon)."]}}